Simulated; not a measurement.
{"formula": "MgAl2O4", "space_group": "Fd-3m", "property": "a dopant's or impurity's charge states, levels and formation energy", "of": {"defect": "Cd on Al's site"}, "series": ["Guests on Al's site in MgAl2O4 (Fd-3m)", "Cd on Al's site in different crystals"], "results": {"r²SCAN": {"method": {"name": "r²SCAN supercell at one k-point, searched from several starting structures in PBEsol, corrected for its size, and set against HSE06's band edges, with the energies of the states that are stable or nearly so from a larger supercell of 182 atoms", "program": "VASP 6.6.1 for the supercells and the alignment of the band edges, and our DFT code for the host's permittivities, gap in HSE06 and competing phases, with our own scripts for the search, the relaxations and the size correction", "known_error": "As it's run here, 23 levels of single acceptors were 0.20 eV from measured ones on average, or 48% of their mean depth, and mostly too deep. It gave no value for 1 more, which may be the harder ones. The tests of the method as it's run here weren't blind: the calculation, and our rules for which values count, were refined after results on those cases had been seen, though nothing was fitted to them. With earlier builds and no larger supercell, a blind test missed our pass mark on 15 acceptors, whose depths were 0.20 eV from measured ones on average (75% of the mean depth), and mostly too large. Localised holes have come out as much as 0.8 eV too deep, which for Zn in Ga₂O₃ was 108% of the measured depth. Formation energies were checked only for 8 interstitial 3d metals in Si, and were 0.43 eV (16%) from measured ones on average, and mostly too low.", "formation_energies": "They are VASP's, all lowered by 0.17 eV, which is our DFT code's difference from it on single points at a charge of −1, each with its own elements. That is because VASP's PAW files here are lighter."}, "values": {"host_band_gap_in_HSE06_eV": 7.18, "stable_charges": [0, -1], "further_charges_may_be_stable": true, "transition_levels": [{"charges": "0/-1", "rests_on": "the carrier's orbital in the distorted cell without it, which avoids self-interaction", "above_valence_band_eV": 2.3, "below_conduction_band_eV": 4.89, "kind": "hole localised at the defect"}], "formation_energy_with_fermi_level_at_valence_band_top_eV": {"0": 2.35, "-1": 4.64, "-2": 12.57}, "formation_energy_with_fermi_level_in_mid_gap_eV": 1.05, "growth_for_these_energies": {"favours_the_defect": "most", "chemical_potentials_from_elements_at_0_K_eV": {"Cd": -1.42, "Al": -6.77}, "in_equilibrium_with": ["O₂ gas at 1000 K and 1 bar", "solid CdO from the Materials Project", "solid MgO from the Materials Project"]}, "unpaired_electrons": {"0": 1, "-1": 0}}, "bader_charges": {"method": "Bader's partition of r²SCAN's density in our DFT code, on VASP's structures and spins, in units of e. They are usually much smaller than formal charges.", "by_the_cell's_charge": {"−1": {"guest": 1.25, "atom_that_it_replaces": 2.59, "nearest_neighbours": [{"element": "O", "count": 6, "mean_charge": -1.65, "in_the_perfect_crystal": -1.73}]}}}, "second_code": {"method": "Our DFT code repeated the stable states in r²SCAN as single points on VASP's structures and spins, with its own PAW files and its own energies of the elements. It then searched each for a lower electronic state, with the spin free and the atoms held. The structures, the band edges, any change in a larger supercell and any hydrogen-like estimate are taken from the first calculation, so those aren't checked. For a localised carrier only the closed shell at its structure was repeated, since its energy is taken from that.", "levels_above_valence_band": {"(0/−1)": {"VASP_eV": 2.3, "dft_eV": 2.31, "difference_as_percent_of_the_gap": 0.2}}, "formation_energy_from_the_elements_in_mid_gap": {"VASP_eV": 6.57, "dft_eV": 6.4, "difference_as_percent": -2.6}, "search_by_charge": {"−1": "It found no state more than 0.05 eV lower."}}}, "HSE06": {"method": {"name": "HSE06 supercell at one k-point, with the atoms relaxed from where r²SCAN left them after a search in PBEsol, and corrected for its size, with r²SCAN's changes of energy in a larger supercell of 182 atoms", "program": "Our DFT code, after the semilocal runs in VASP 6.6.1, with our own scripts for the search, the relaxations and the size correction", "known_error": "As it's run here, 22 levels of single acceptors were 0.12 eV from measured ones on average, or 29% of their mean depth. It gave no value for 2 more, which may be the harder ones. The tests of the method as it's run here weren't blind: the calculation, and our rules for which values count, were refined after results on those cases had been seen, though nothing was fitted to them. It usually binds a localised hole less deeply than the study in r²SCAN does."}, "values": {"host_band_gap_eV": 7.18, "stable_charges": [1, 0, -1], "further_charges_may_be_stable": true, "transition_levels": [{"charges": "+1/0", "above_valence_band_eV": 1.01, "below_conduction_band_eV": 6.17}, {"charges": "0/-1", "above_valence_band_eV": 1.58, "below_conduction_band_eV": 5.6}], "capture_of_a_carrier": {"charge_before": 0, "captures": "electron", "zero_phonon_line_eV": 5.6, "relaxation_energy_eV": 0.93, "mean_phonon_energy_meV": 78, "huang_rhys_factor": 11.9, "classical_barrier_to_nonradiative_capture_eV": 5.87, "emission_peak_if_radiative_eV": 4.67, "emission_width_at_300_K_eV": 0.67}}}, "DD-RSH-CAM": {"method": {"name": "DD-RSH-CAM supercell at one k-point, with the atoms relaxed from where r²SCAN left them after a search in PBEsol, and corrected for its size, with r²SCAN's changes of energy in a larger supercell of 182 atoms", "program": "Our DFT code, after the semilocal runs in VASP 6.6.1, with our own scripts for the search, the relaxations and the size correction", "known_error": "As it's run here, 20 levels of single acceptors were 0.53 eV from measured ones on average, or 122% of their mean depth, and mostly too deep. We count that as a miss. It gave no value for 4 more, which may be the harder ones. The tests of the method as it's run here weren't blind: the calculation, and our rules for which values count, were refined after results on those cases had been seen, though nothing was fitted to them. Localised holes have come out over 1 eV too deep, which for Li in MgO is over 150% of the measured depth."}, "values": {"host_band_gap_eV": 9.23, "stable_charges": [1, 0, -1], "further_charges_may_be_stable": true, "transition_levels": [{"charges": "+1/0", "above_valence_band_eV": 2.15, "below_conduction_band_eV": 7.08}, {"charges": "0/-1", "above_valence_band_eV": 2.54, "below_conduction_band_eV": 6.7}], "capture_of_a_carrier": {"charge_before": 0, "captures": "electron", "zero_phonon_line_eV": 6.7, "relaxation_energy_eV": 1.01, "mean_phonon_energy_meV": 80, "huang_rhys_factor": 12.6, "classical_barrier_to_nonradiative_capture_eV": 8.02, "emission_peak_if_radiative_eV": 5.69, "emission_width_at_300_K_eV": 0.7}}}}, "formation_energy_from_the_elements_in_mid_gap": {"about": "The guest comes from its element at 0 K, and any atom that it replaces returns to its own, so no compound limits their chemical potentials. The Fermi level is in the middle of HSE06's gap, and each method has its own lowest charge there. The elements have r²SCAN's structures and magnetic orders in each method, but for weak moments and moves worth under 0.05 eV, and any change that r²SCAN found in a larger supercell is added in each. Unless it's noted otherwise, the r²SCAN and rev-vdW-DF2 values are VASP's, shifted by our DFT code's difference from it on single points in r²SCAN. The HSE06 value comes from the same code and supercells as its levels, with no dispersion forces. The rev-vdW-DF2 value comes from single points in VASP on r²SCAN's structures and spins, at each charge within 0.5 eV of the lowest in r²SCAN. HSE06's and rev-vdW-DF2's formation energies haven't been checked against measurements.", "r²SCAN": {"program": "VASP, shifted towards our DFT code", "charge": -1, "energy_eV": 6.4}, "HSE06": {"program": "our DFT code", "charge": -1, "energy_eV": 6.46, "by_charge_with_fermi_level_at_valence_band_top_eV": {"+1": 7.46, "0": 8.46, "−1": 10.05}}, "rev-vdW-DF2": {"program": "VASP, shifted towards our DFT code", "charge": -1, "energy_eV": 6.48}, "agreement": {"on_the_sign": "they agree", "spread_eV": 0.08, "spread_as_percent_of_the_mean_size": 1}}, "explaining_quantities": {"about": "These are for the first supercell, and the charges that came out stable, except those whose energy is only an estimate. Each functional relaxes from the last one's structure, and stops once it's predicted to gain under 8 meV more (16 in r²SCAN, after its first step), so distances may be a few hundredths of an Å off its own minimum, or still the last one's. One k-point can split bonds that should be equal, by as much as 6% for a soft centre in a narrow gap, and so a splitting of that size doesn't show a real distortion. A guest's move off its site may be false too. Orbitals are Kohn–Sham ones at the supercell's one k-point, which misses the band edges, and count from that functional's own valence-band top with no correction for the cell's charge, so they aren't transition levels. The nearest atoms needn't all be bonded.", "host_band_edges_on_r²SCAN's_structure_with_the_mean_potentials_aligned": {"r²SCAN": {"valence_band_top_eV": 0.0, "conduction_band_bottom_eV": 6.2}, "HSE06": {"valence_band_top_eV": -0.86, "conduction_band_bottom_eV": 6.32}}, "host_static_permittivity_in_r²SCAN_principal_values": [8.0, 8.0, 8.0], "r²SCAN": {"moments_and_shares": "within VASP's atomic spheres", "nearest_atoms_of_the_replaced_atom_Å": {"O": [1.92, 1.92, 1.92, 1.92, 1.92, 1.92]}, "by_charge": {"0": {"nearest_atoms_Å": {"O": [2.12, 2.12, 2.13, 2.13, 2.21, 2.21]}, "guest_off_its_site_Å": 0.0, "largest_move_of_a_host_atom_Å": 0.31, "percent_of_the_trapped_carrier_on_the_guest": 26}, "-1": {"no_atom_moved_in_this_functional": true, "nearest_atoms_Å": {"O": [2.2, 2.21, 2.21, 2.21, 2.22, 2.22]}, "guest_off_its_site_Å": 0.01, "largest_move_of_a_host_atom_Å": 0.32, "the_cell's_moment_μB": 0, "highest_filled_orbital": {"eV": 1.04, "percent_on_the_guest": 18}, "lowest_empty_orbital": {"eV": 6.76, "percent_on_the_guest": 14}}}}, "HSE06": {"moments_and_shares": "Hirshfeld's and Voronoi's, in our DFT code", "nearest_atoms_of_the_replaced_atom_Å": {"O": [1.92, 1.92, 1.92, 1.92, 1.92, 1.92]}, "by_charge": {"+1": {"nearest_atoms_Å": {"O": [2.11, 2.11]}, "guest_off_its_site_Å": 0.0, "largest_move_of_a_host_atom_Å": 0.2, "the_cell's_moment_μB": 2, "moment_on_the_guest_μB": 0.27, "highest_filled_orbital": {"eV": -0.11, "percent_on_the_guest": 0}, "lowest_empty_orbital": {"eV": 1.63, "percent_on_the_guest": 16}}, "0": {"nearest_atoms_Å": {"O": [2.12, 2.12, 2.12, 2.13, 2.2, 2.2]}, "guest_off_its_site_Å": 0.0, "largest_move_of_a_host_atom_Å": 0.3, "the_cell's_moment_μB": 1, "moment_on_the_guest_μB": 0.15, "highest_filled_orbital": {"eV": 0.86, "percent_on_the_guest": 13}, "lowest_empty_orbital": {"eV": 1.85, "percent_on_the_guest": 17}}, "-1": {"nearest_atoms_Å": {"O": [2.19, 2.19, 2.19, 2.19, 2.21, 2.21]}, "guest_off_its_site_Å": 0.0, "largest_move_of_a_host_atom_Å": 0.31, "the_cell's_moment_μB": 0, "highest_filled_orbital": {"eV": 1.06, "percent_on_the_guest": 14}, "lowest_empty_orbital": {"eV": 7.84, "percent_on_the_guest": 6}}}}, "DD-RSH-CAM": {"moments_and_shares": "Hirshfeld's and Voronoi's, in our DFT code", "nearest_atoms_of_the_replaced_atom_Å": {"O": [1.91, 1.91, 1.91, 1.91, 1.91, 1.91]}, "by_charge": {"+1": {"guest_off_its_site_Å": 0.0, "largest_move_of_a_host_atom_Å": 0.2, "the_cell's_moment_μB": 2, "moment_on_the_guest_μB": 0.2, "highest_filled_orbital": {"eV": 0.31, "percent_on_the_guest": 4}, "lowest_empty_orbital": {"eV": 3.79, "percent_on_the_guest": 15}}, "0": {"nearest_atoms_Å": {"O": [2.11, 2.11, 2.12, 2.12, 2.2, 2.2]}, "guest_off_its_site_Å": 0.0, "largest_move_of_a_host_atom_Å": 0.3, "the_cell's_moment_μB": 1, "moment_on_the_guest_μB": 0.12, "highest_filled_orbital": {"eV": 1.03, "percent_on_the_guest": 12}, "lowest_empty_orbital": {"eV": 3.84, "percent_on_the_guest": 17}}, "-1": {"nearest_atoms_Å": {"O": [2.19, 2.19, 2.19, 2.19, 2.2, 2.2]}, "guest_off_its_site_Å": 0.0, "largest_move_of_a_host_atom_Å": 0.31, "the_cell's_moment_μB": 0, "highest_filled_orbital": {"eV": 1.06, "percent_on_the_guest": 12}, "lowest_empty_orbital": {"eV": 9.98, "percent_on_the_guest": 5}}}}}, "structure": {"host": {"relaxed_in": "r²SCAN", "relaxed_by": "our DFT code", "origin_choice": 2, "cell": {"a": 8.085}, "sites": [["Mg", "8a", 0.125, 0.125, 0.125], ["Al", "16d", 0.5, 0.5, 0.5], ["O", "32e", 0.2636, 0.2636, 0.2636]], "starting_structure": "a measured one from the Crystallography Open Database"}, "defect_in_r²SCAN": {"supercell_vectors_Å": [[-8.085, -4.042, 4.042], [-4.042, 4.042, 8.085], [-4.042, 8.085, -4.042]], "the_16_nearest_atoms_from_the_guest_by_charge_Å": {"0": [["O", 0.18, 2.11, 0.19], ["O", -0.18, -2.11, -0.19], ["O", 2.12, 0.18, 0.19], ["O", -2.12, -0.18, -0.19], ["O", -0.2, -0.2, -2.19], ["O", 0.2, 0.2, 2.19], ["Al", -2.05, -0.04, -2.1], ["Al", 2.06, 0.04, 2.1], ["Al", -2.09, -2.07, -0.04], ["Al", 2.09, 2.07, 0.04], ["Al", -0.04, -2.05, -2.11], ["Al", 0.04, 2.05, 2.11], ["Mg", -1.02, 3.05, -1.03], ["Mg", 1.01, 1.02, -3.06], ["Mg", -3.05, 1.03, 1.03], ["Mg", 3.05, -1.03, -1.02]], "-1": [["O", 0.21, 0.21, 2.18], ["O", 2.19, 0.21, 0.2], ["O", -2.19, -0.2, -0.21], ["O", -0.21, -0.2, -2.19], ["O", -0.21, -2.2, -0.21], ["O", 0.21, 2.21, 0.2], ["Al", 2.07, 0.06, 2.06], ["Al", -2.07, -0.05, -2.07], ["Al", -0.05, -2.07, -2.08], ["Al", -2.08, -2.07, -0.06], ["Al", 0.05, 2.08, 2.07], ["Al", 2.08, 2.08, 0.05], ["Mg", -1.0, -1.01, 3.03], ["Mg", 3.03, -1.01, -1.01], ["Mg", -3.03, 1.02, 1.0], ["Mg", 1.0, 1.02, -3.04]]}}}, "notes": {"on all the methods": ["Charges from +1 to −3 were calculated, in a supercell of 84 atoms whose images lie 9.9 Å apart. There, at one mean-value k-point, away from Γ, VASP relaxed 36 defect structures with PBEsol, and then, with r²SCAN, the best at each charge that the defect held. A relaxation stops, often at its first step in the second functional, once it is predicted to gain under 4 meV more in the first or 8 meV in the second (16 after its first step), and that gain is counted. One that runs out of steps may have up to 50 meV left. The size correction (after Kumagai and Oba) uses a static permittivity of 8.0. Of the structures in PBEsol, 12 began from random distortions, at charges of +1, 0 and −1. Where PBEsol left other forms near the best there, the lowest few were relaxed in r²SCAN too. Last, three in PBEsol began from the best structure of a nearby charge. That stage found no clearly lower state that is counted.", "Only the nearest neighbours are listed, so longer bonds may be left out.", "Every value leaves out spin–orbit coupling, which in r²SCAN hardly changes the host's gap.", "The host was relaxed with its symmetry kept. On a coarser k-mesh that both codes took, VASP's gap with the supercell's PAW files differs from our DFT code's in HSE06 by −0.018 eV (−0.3%), and in DD-RSH-CAM by −0.079 eV (−0.9%). The conduction-band bottom is set by our DFT code's gap, so depths below it from VASP's cells would change by as much against VASP's own.", "DD-RSH-CAM's share of exact exchange comes from the electronic permittivity in r²SCAN, and wasn't made self-consistent. Fitted to the screening in the random-phase approximation on r²SCAN's bands, its inverse range is 1.50 Å⁻¹.", "The search can still miss a lower structure. In 91 settled defects of a random sample, twelve further random starting structures at each charge that they held lowered the least energy at some Fermi level by over 0.1 eV in 11, in r²SCAN's first supercell. The median of those falls was 0.4 eV (17% of the gap), and the largest 1.9 eV. Counting unstable charges too, 27 of 424 states fell by over 0.1 eV. This record's values include no such further random structures.", "To scale any error here, 0.1 eV is 1.4% of this crystal's gap in HSE06. The tests and other runs of ours that the methods' notes cite mostly used earlier builds of the programs."], "on r²SCAN": ["Aligned by the mean electrostatic potential, HSE06's valence-band top lies 0.86 eV below r²SCAN's, and its conduction-band bottom 0.11 eV above r²SCAN's, whose gap is 6.20 eV with the supercell's settings. Unless it is said below, a deep level stays put while those edges move, so its depth changes by that edge's shift.", "With r²SCAN, VASP also relaxed the states that are stable or nearly so in a larger supercell, of 182 atoms whose images lie 12.8 Å apart, and corrected them likewise. That changed their energies by −0.09 eV at 0, −0.09 eV at 0 with the hole trapped, −0.09 eV at 0 with the hole trapped in another way and −0.13 eV at −1. The results include those changes, while the structures and the relaxation that follows a capture are the first cell's. Any other charge takes the change of the nearest one that was repeated without a trapped carrier. Counting from the valence-band top, the first cell alone gave (0/−1) at 2.34 eV. A still larger cell might move the formation energy by up to as much again, either way.", "At the level (0/−1) the hole is localised on and around one Cd (one with 6 O neighbours). Its energy is taken from the orbital that it empties, in the distorted cell with that orbital filled, since r²SCAN would spread it out, and moves with the valence-band top from r²SCAN to HSE06. It isn't known whether the defect can turn positive, since no starting structure put a second hole into the first one's distortion.", "At a charge of −1, it has 6 O at 2.21 Å, where Al had 6 O at 1.92 Å. At a charge of 0 the defect has the localised hole. 26% of its orbital is on one Cd, with 65% in all on four O nearby. The Cd's 6 bonds to O, of 2.21 Å, change by between −0.10 and +0.01 Å.", "The following capture's numbers are only for information, and aren't settled, since the carrier is loosely trapped, and in an earlier test in GaN such a one's emission came out 0.8 eV too low, or 23% of its gap. At a charge of 0 the defect can capture an electron from the conduction-band bottom, which frees 4.89 eV. The atoms then move, by 1.1 amu^½ Å in mass-weighted distance, and give 0.94 eV to phonons, so the emission peaks at 3.95 eV. Of that relaxation, 0.44 eV is the correction for the cell's size, mostly for the ions' polarisation beyond it. The motion and its forces are only those within the cell. By the forces that set off that motion, the phonons' mean energy is 78 meV, and so the Huang–Rhys factor is 12. That makes the band 0.64 eV wide at half its height in the cold, and 0.67 eV at 300 K. The two states' parabolas cross 4.2 eV up, which is the classical barrier to capture without light. Any error in HSE06's gap passes into these energies.", "At a charge of +1 at least one starting structure didn't settle, or moved atoms too far out for this cell, and is left out. At a charge of +1, r²SCAN's own state would be stable. It is left out, since this method can't put a further hole's energy on the same footing as the trapped first one's, so the defect may well turn positive.", "These further numbers aren't settled. A state at a charge of +1 isn't counted, since this method can't put a further, loosely held hole on the same footing as the trapped first one. If it is counted, then by r²SCAN's own states, at +1, 0, −1, −2 and −3, without the trapped one, (+1/0) lies 1.29 eV above the valence-band top.", "By this method a hole also traps itself in the perfect crystal, by 0.67 eV, so no more than the rest of its depth binds it to the defect.", "With the Fermi level at the valence-band top, the formation energy is 20.08 eV at a charge of −3. By these runs that charge is never stable, and in a larger cell the defect may not keep it.", "O₂ is taken as no richer than at 1000 K and 1 bar, and all else is at 0 K. With the Fermi level less than 2.54 eV below the conduction-band bottom its energy is below zero, so it would form until it had pushed the Fermi level back.", "The supercell's shape and volume were held, and the strain around this Cd reaches its images, so the formation energies may be too high or too low.", "In GaN, two holes that spread as far over their neighbours as this one still came out about 0.2 eV too deep, or 6% of its gap, in the larger supercell. HSE06 often makes so wide a gap too narrow, by a few tenths of an eV or, in the widest, by over 2 eV, so levels may lie further from one edge or both than is given, and one just inside the true gap may be missed. The edges' error also passes into the formation energies of charged states, and of those with a shallow or localised carrier.", "The chemical potentials rest on energies at 0 K in r²SCAN, by our DFT code, of the elements, the host and any competing phases, each relaxed within its symmetry and searched for lower magnetic states in small cells. Those phases were picked from lists of known and predicted crystals by earlier calculations and learned potentials' estimates, so one may have been missed. Unmeasured cells that seem to be only the host with a little of the guest weren't counted."], "on HSE06": ["Our DFT code then relaxed the perfect cell and six of the defect's structures in HSE06, on the same lattice. The perfect cell's atoms hardly moved. The valence-band top and the gap of 7.18 eV are HSE06's by our DFT code for the crystal's own cell, whose atoms were relaxed likewise, but on a k-mesh and with its symmetry kept. That hardly changed the gap.", "At each structure's end our DFT code searched for a lower electronic state, with the net spin free. The atoms were held in that search, so it can miss a state that is lower only once they have moved. For the states that count it found none more than 0.03 eV lower.", "With r²SCAN, VASP also relaxed the states that are stable or nearly so in a larger supercell, of 182 atoms whose images lie 12.8 Å apart, and corrected them likewise. That changed their energies by −0.09 eV at 0 and −0.13 eV at −1. HSE06 wasn't run in that cell, and its energies at those charges are given the same changes. Any other charge takes the change of the nearest one that was repeated without a trapped carrier. Where its own hole is spread and not trapped, that state takes the change of the one without it.", "As the Fermi level rises through the gap, the defect's charge goes from +1 to 0, then −1. (+1/0) lies 1.01 eV above the valence-band top and 6.17 eV below the conduction-band bottom. (0/−1) lies 1.58 eV above the valence-band top and 5.60 eV below the conduction-band bottom.", "Counting from the valence-band top, the study from r²SCAN's energies, in the same gap, has (0/−1) at 2.30 eV. That study's energy at a charge of 0 isn't plain r²SCAN's, whose self-interaction tends to spread a carrier. The trapped hole's energy is taken from its orbital, as calculated in the same structure without that carrier.", "At a charge of −1, it has 6 O at 2.20 Å, where Al had 6 O at 1.92 Å. At a charge of 0, with one unpaired electron and 88% of the atoms' spin on four O and one Cd, it has 6 O at 2.12 to 2.20 Å, where Al had 6 O at 1.92 Å. At a charge of +1, with two unpaired electrons and 89% of the atoms' spin on one Cd and six O, it has 6 O at 2.10 Å, where Al had 6 O at 1.92 Å.", "The defect's own relaxation in HSE06 gained 0.03 eV at +1, 0.00 eV at 0, 0.01 eV at −1, 0.02 eV at −2 and 0.02 eV at −3. With self-interaction taken out, the study in r²SCAN traps a hole 2.30 eV from the valence-band top, at a charge of 0. Methods can differ by half an eV or more on such a carrier, even on one structure.", "At a charge of 0 the defect can capture an electron from the conduction-band bottom, which frees 5.60 eV. The atoms then move, by 1.1 amu^½ Å in mass-weighted distance, and give 0.93 eV to phonons, so the emission peaks at 4.67 eV. Of that relaxation, 0.44 eV is the correction for the cell's size, mostly for the ions' polarisation beyond it. The motion and its forces are only those within the cell. By the forces that set off that motion, the phonons' mean energy is 78 meV, and so the Huang–Rhys factor is 12. That makes the band 0.63 eV wide at half its height in the cold, and 0.67 eV at 300 K. The two states' parabolas cross 5.9 eV up, which is the classical barrier to capture without light. Any error in HSE06's gap passes into these energies. Stiff modes rule the phonons' mean energy, so the Huang–Rhys factor is a lower bound. This hybrid's light, as it's calculated here, wasn't checked against measurement.", "At a charge of +1 at least one starting structure didn't settle, or moved atoms too far out for this cell, and is left out.", "No starting structure put a second hole into the first one's distortion, so a state with two may lie lower than any here, which would deepen its level or add one.", "HSE06 often makes so wide a gap too narrow, by a few tenths of an eV or, in the widest, by over 2 eV, so levels may lie further from one edge or both than is given, and one just inside the true gap may be missed."], "on DD-RSH-CAM": ["Our DFT code then relaxed the perfect cell and six of the defect's structures in DD-RSH-CAM, on the same lattice. The perfect cell's atoms moved by up to 0.01 Å, which gained 0.05 eV, and the defect's structures were given the same moves beforehand. The valence-band top and the gap of 9.24 eV are DD-RSH-CAM's by our DFT code for the crystal's own cell, whose atoms were relaxed likewise, but on a k-mesh and with its symmetry kept. That narrowed the gap by 0.02 eV. DD-RSH-CAM's share of exact exchange falls from 100% at short range to 34% at long range, which is the inverse of the crystal's electronic permittivity, and is half way between at 0.3 Å.", "At each structure's end our DFT code searched for a lower electronic state, with the net spin free. The atoms were held in that search, so it can miss a state that is lower only once they have moved. For the states that count it found none more than 0.03 eV lower.", "With r²SCAN, VASP also relaxed the states that are stable or nearly so in a larger supercell, of 182 atoms whose images lie 12.8 Å apart, and corrected them likewise. That changed their energies by −0.09 eV at 0 and −0.13 eV at −1. DD-RSH-CAM wasn't run in that cell, and its energies at those charges are given the same changes. Any other charge takes the change of the nearest one that was repeated without a trapped carrier. Where its own hole is spread and not trapped, that state takes the change of the one without it.", "As the Fermi level rises through the gap, the defect's charge goes from +1 to 0, then −1. (+1/0) lies 2.15 eV above the valence-band top and 7.08 eV below the conduction-band bottom. (0/−1) lies 2.54 eV above the valence-band top and 6.70 eV below the conduction-band bottom.", "Counting from the valence-band top, the study from r²SCAN's energies, in HSE06's gap of 7.2 eV, has (0/−1) at 2.30 eV. That puts (0/−1) 4.89 eV below HSE06's conduction-band bottom. That study's energy at a charge of 0 isn't plain r²SCAN's, whose self-interaction tends to spread a carrier. The trapped hole's energy is taken from its orbital, as calculated in the same structure without that carrier.", "At a charge of −1, it has 6 O at 2.19 Å, where Al had 6 O at 1.91 Å. At a charge of 0, with one unpaired electron and 92% of the atoms' spin on four O and one Cd, it has 6 O at 2.11 to 2.20 Å, where Al had 6 O at 1.91 Å. At a charge of +1, with two unpaired electrons and 94% of the atoms' spin on six O and one Cd, it has 6 O at 2.10 Å, where Al had 6 O at 1.91 Å.", "At a charge of −3 it can rearrange, but the best such structure that was found misses being stable by 0.08 eV where it comes nearest: it has 6 O at 2.35 to 2.58 Å, 2 Al at 2.83 to 2.86 Å and 1 Mg at 2.84 Å, where Al had 6 O at 1.91 Å and 2 Al at 2.86 Å, and lies 0.4 Å off the site, and 2 O atoms have moved 0.8 to 0.9 Å away from the defect's site.", "The defect's own relaxation in DD-RSH-CAM gained 0.05 eV at +1, 0.01 eV at 0, 0.01 eV at −1, 0.03 eV at −2 and 0.05 eV at −3. With self-interaction taken out, the study in r²SCAN traps a hole 2.30 eV from the valence-band top, at a charge of 0. Methods can differ by half an eV or more on such a carrier, even on one structure.", "At a charge of 0 the defect can capture an electron from the conduction-band bottom, which frees 6.70 eV. The atoms then move, by 1.1 amu^½ Å in mass-weighted distance, and give 1.01 eV to phonons, so the emission peaks at 5.69 eV. Of that relaxation, 0.45 eV is the correction for the cell's size, mostly for the ions' polarisation beyond it. The motion and its forces are only those within the cell. By the forces that set off that motion, the phonons' mean energy is 80 meV, and so the Huang–Rhys factor is 13. That makes the band 0.67 eV wide at half its height in the cold, and 0.70 eV at 300 K. The two states' parabolas cross 8.0 eV up, which is the classical barrier to capture without light. Any error in DD-RSH-CAM's gap passes into these energies. Stiff modes rule the phonons' mean energy, so the Huang–Rhys factor is a lower bound. This hybrid's light, as it's calculated here, wasn't checked against measurement.", "At a charge of +1 at least one starting structure didn't settle, or moved atoms too far out for this cell, and is left out.", "No starting structure put a second hole into the first one's distortion, so a state with two may lie lower than any here, which would deepen its level or add one.", "In our tests on oxides of Zn, Cd or main-group metals, DD-RSH-CAM's gap was usually wider than the measured one, in nine of them by 0.7 eV on average. So this gap may be too wide, and levels may lie nearer one edge or both than is given."]}, "run_times": ["HSE06 single point, with a search for lower states, in our DFT code, 2 runs (84 atoms): 163 to 182 s each on 8 vCPUs (AMD EPYC, Intel Xeon).", "HSE06 relaxation, with a search for lower states, in our DFT code, 7 runs (84 atoms): 75 to 2,283 s each on 8 vCPUs (AMD EPYC, Intel Xeon).", "HSE06 band edges of the host in our DFT code (14 atoms): 12 s on 16 vCPUs (AMD EPYC).", "HSE06 relaxation of the host's own cell in our DFT code (14 atoms): 20 s on 8 vCPUs (AMD EPYC).", "HSE06 band edges of the host in our DFT code (14 atoms): 80 s on 8 vCPUs (Intel Xeon).", "DD-RSH-CAM single point, with a search for lower states, in our DFT code, 2 runs (84 atoms): 276 to 335 s each on 8 vCPUs (AMD EPYC, Intel Xeon).", "DD-RSH-CAM relaxation, with a search for lower states, in our DFT code, 7 runs (84 atoms): 305 to 6,813 s each on 8 vCPUs (AMD EPYC, Intel Xeon).", "DD-RSH-CAM band edges of the host in our DFT code (14 atoms): 18 s on 16 vCPUs (AMD EPYC).", "DD-RSH-CAM relaxation of the host's own cell in our DFT code (14 atoms): 108 s on 8 vCPUs (Intel Xeon).", "DD-RSH-CAM band edges of the host in our DFT code (14 atoms): 52 s on 8 vCPUs (AMD EPYC).", "HSE06 single point of a reference in our DFT code, 2 runs (1 to 2 atoms): 11 to 36 s each on 8 vCPUs (AMD EPYC).", "r²SCAN single point, with a search for lower states, in our DFT code, 3 runs (84 atoms): 34 to 53 s each on 8 vCPUs (AMD EPYC).", "r²SCAN single point of a reference in our DFT code, 2 runs (1 to 2 atoms): 3 s each on 8 vCPUs (AMD EPYC)."]}